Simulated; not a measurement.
{"formula": "Hg2CdGeF6", "space_group": "C2/m", "property": "Bader charges", "method": {"name": "r²SCAN+rVV10, with Bader's analysis of the density", "program": "our DFT code", "known_error": "In our tests on over 100 crystals, our DFT code's and VASP's mean charges of an element differed by 0.01 e in the median, and by about 0.3 e at most, in perchlorates, where our DFT code's match a calculation with all the electrons."}, "notes": ["A Bader charge is not an oxidation state: in a salt it's usually smaller, and in an alloy it also counts how the atoms share the space.", "Our own script averages the atoms' charges, and gives any maximum of the density on a bond between two like atoms of a non-metal or metalloid to those atoms.", "The values leave out spin–orbit coupling.", "The remaining notes are on the crystal's structure and ground state.", "The gap of a halide in r²SCAN+rVV10 is typically 25 to 35% too narrow, by our tests."], "values": {"mean_charges_e": {"Hg": 0.25, "Cd": 1.25, "Ge": 2.79, "F": -0.76}, "mean_basin_volumes_Å3": {"Hg": 30.6, "Cd": 16.2, "Ge": 5.4, "F": 13.8}}, "structure": {"cell": {"a": 11.544, "b": 5.817, "c": 4.929, "beta": 91.11}, "sites": [["Hg", "4i", 0.2185, 0, 0.8041], ["Cd", "2a", 0, 0, 0], ["Ge", "2d", 0, 0.5, 0.5], ["F", "4i", 0.3769, 0, 0.2806], ["F", "8j", 0.0687, 0.2789, 0.2962]], "relaxed_in": "r²SCAN+rVV10", "starting_structure": "a calculated one from the Alexandria database"}, "ground_state": {"method": "r²SCAN+rVV10", "program": "our DFT code", "energy_above_hull_meV_per_atom": 81, "magnetic_order": "none"}, "run_times": {"this_property": ["Our DFT code, r²SCAN+rVV10 single point with Bader charges (10 atoms, 240 k-points): 9 s on 16 vCPUs (Intel Xeon)."]}}